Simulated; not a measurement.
{"formula": "Cs2MnF6", "space_group": "Fm-3m", "property": "Bader charges", "method": {"name": "r²SCAN+U (U = 1.7 eV on Mn), with Bader's analysis of the density", "program": "our DFT code", "known_error": "In our tests on over 100 crystals, our DFT code's and VASP's mean charges of an element differed by 0.01 e in the median, and by about 0.3 e at most, in perchlorates, where our DFT code's match a calculation with all the electrons."}, "notes": ["A Bader charge is not an oxidation state: in a salt it's usually smaller, and in an alloy it also counts how the atoms share the space.", "Our own script averages the atoms' charges, and gives any maximum of the density on a bond between two like atoms of a non-metal or metalloid to those atoms.", "The remaining notes are on the crystal's structure and ground state.", "In our tests on five chlorides and bromides, the gap in r²SCAN with a U was up to 1.5 eV too narrow. We have tested no fluoride, whose gap may be several eV too narrow.", "r²SCAN+U can choose the wrong magnetic order, or give one to a crystal that really has none."], "caution": "The crystal's structure or ground state is in some doubt; see the notes after the results.", "structure": {"cell": {"a": 8.945}, "sites": [["Cs", "8c", 0.25, 0.25, 0.25], ["Mn", "4a", 0, 0, 0], ["F", "24e", 0.203, 0, 0]], "relaxed_in": "r²SCAN+U (U = 1.7 eV on Mn)", "starting_structure": "a calculated one from the Materials Project"}, "values": {"mean_charges_e": {"Cs": 0.94, "Mn": 2.25, "F": -0.69}, "mean_basin_volumes_Å3": {"Cs": 34.8, "Mn": 6.1, "F": 15.5}}, "ground_state": {"method": "r²SCAN+U", "program": "our DFT code", "energy_above_hull_meV_per_atom": 0, "magnetic_order": "ferromagnetic", "kind_of_order_is_decided_in_this_method": false}, "notes_on_the_results": {"notes": ["The basins leave out 6% of the cell, where the density is under 0.001 electrons per bohr³.", "The remaining notes are on the crystal's structure and ground state.", "The magnetic order is undecided, since the lowest states are too close to rank with confidence.", "The gap depends on the order: in r²SCAN+U and on the same k-points, another state, with opposed spins and no net moment, has a gap that is 0.12 eV wider."]}, "run_times": {"this_property": ["Our DFT code, r²SCAN+U single point with Bader charges (9 atoms, 6×6×6 k-mesh, spin-polarised): 20 s on 4 vCPUs (AMD EPYC)."]}}